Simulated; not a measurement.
{"formula": "TiNiPd2", "space_group": "P4/mmm", "property": "electric field gradients and quadrupole couplings", "method": {"name": "r²SCAN", "program": "our DFT code", "known_error": "In our tests on 74 crystals, 83 quadrupole couplings of various elements lay typically 10% from the measured ones, and within 25% four times in five, though small ones can be far off."}, "notes": ["The gradients are for atoms at rest. Vzz is the tensor's principal value of largest size. A coupling is the size of eQVzz/h, for the isotope's tabulated quadrupole moment Q (Stone, IAEA, INDC(NDS)-0833, 2021).", "The gradient at Pd is what is left of large parts that cancel. In our repeats of gradients over 0.3 × 10²¹ V/m² that passed our other checks, our DFT code's and VASP's sizes differed by over a quarter at 3 of 36 sites of Pd and 12 of 55 of Pt.", "The gradient at Ni is less sure than the known error says. In our repeats of gradients over 0.3 × 10²¹ V/m² that passed our other checks, our DFT code's and VASP's sizes differed by over a quarter at 17 of 48 sites of Ni and 12 of 44 of Ir, against 4% of all others."], "caution": "Some of these results are doubtful; see the notes after them.", "values": {"sites": {"Ti": {"Vzz_1e21_V_per_m2": -0.14, "asymmetry": 0.0, "Vzz_axis": "along c", "isotope": "49Ti", "quadrupole_coupling_size_MHz": 0.816, "highest_NQR_line_MHz": 0.175}, "Ni": {"Vzz_1e21_V_per_m2": -4.21, "asymmetry": 0.0, "isotope": "61Ni", "quadrupole_coupling_size_MHz": 16.5, "highest_NQR_line_MHz": 8.24}, "Pd": {"Vzz_1e21_V_per_m2": -7.76, "asymmetry": 0.34, "isotope": "105Pd", "quadrupole_coupling_size_MHz": 124, "highest_NQR_line_MHz": 36.4}}}, "structure": {"cell": {"a": 3.821, "c": 3.749}, "sites": [["Ti", "1a", 0, 0, 0], ["Ni", "1c", 0.5, 0.5, 0], ["Pd", "2e", 0, 0.5, 0.5]], "relaxed_in": "r²SCAN", "starting_structure": "a calculated one from the Alexandria database"}, "ground_state": {"method": "r²SCAN", "program": "our DFT code", "energy_above_hull_meV_per_atom": 51, "magnetic_order": "none"}, "notes_on_the_results": {"notes": ["At Ni and Pd, a coarser mesh of k-points may change the gradient by up to a quarter, or by 0.04 × 10²¹ V/m² where it is small."]}, "run_times": {"this_property": ["Our DFT code, r²SCAN single point with electric field gradients (4 atoms, 18,000 k-points): 24 s on 16 vCPUs (AMD EPYC).", "Our DFT code, r²SCAN single point with electric field gradients (4 atoms, 6,750 k-points): 27 s on 4 vCPUs (AMD EPYC).", "Together these used 8.2 vCPU-minutes."]}}